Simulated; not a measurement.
{"formula": "CdZnSe2", "space_group": "I-42d", "property": "point defect", "of": {"defect": "F on Se's site"}, "method": {"name": "HSE06 supercell at one k-point, with the atoms held where r²SCAN+rVV10 left them after a search in PBEsol, and corrected for its size", "program": "VASP 6.6.1, with our DFT code for the band gap and the permittivities, and pydefect 0.10.1 for the correction", "known_error": "Twenty donors' levels were 0.13 eV from measured ones on average, but the eight deeper than 0.1 eV were 0.3 off and the worst 1.2."}, "notes": ["Charges from +1 to −1 were calculated, in a supercell of 48 atoms whose images lie 11.0 Å apart. There, at one mean-value k-point, away from Γ, VASP relaxed 13 defect structures with PBEsol, and then, with r²SCAN+rVV10, the best at each charge that the defect held. A relaxation stops, often at its first step in the second functional, once it is predicted to gain under 4 meV more in the first or 8 meV in the second, and that gain is counted. One that runs out of steps may have up to 50 meV left. The size correction (after Kumagai and Oba) uses a static permittivity of 9.7.", "Only the nearest neighbours are listed, so longer bonds may be left out.", "The remaining notes are on the crystal's structure and ground state.", "The gap in r²SCAN+rVV10 is typically 20 to 30% too narrow, by our tests."], "values": {"host_band_gap_eV": 1.9, "stable_charges": [1, -1], "further_charges_may_be_stable": true, "transition_levels": [{"charges": "+1/-1", "above_valence_band_eV": 1.78, "below_conduction_band_eV": 0.12}]}, "structure": {"cell": {"a": 5.895, "c": 11.604}, "sites": [["Cd", "4a", 0, 0, 0], ["Zn", "4b", 0, 0, 0.5], ["Se", "8d", 0.278, 0.25, 0.125]], "relaxed_in": "r²SCAN+rVV10", "starting_structure": "a calculated one from the Alexandria database"}, "ground_state": {"method": "r²SCAN+rVV10", "program": "our DFT code", "energy_above_hull_meV_per_atom": 4, "magnetic_order": "none"}, "notes_on_the_results": {"notes": ["VASP then ran HSE06 on three of the defect's structures and on the perfect cell, with the atoms held. Those are the states that were stable in r²SCAN or might become so, and the hybrid hasn't tested any other charge. The valence-band top is the perfect cell's highest level, moved by r²SCAN's step from its k-point to the true top, and the gap of 1.9 eV is HSE06's by our DFT code.", "As the Fermi level rises through the gap, the defect's charge goes from +1 to −1. (+1/−1) lies 1.78 eV above the valence-band top and 0.12 eV below the conduction-band bottom. It takes more than one electron at once, but there the charge 0 lies 0.10 eV higher by a hydrogen-like estimate, so near that a negative U isn't shown.", "Counting from the valence-band top, the study from r²SCAN+rVV10's energies, in the same gap, has (+1/−1) at 1.58 eV.", "At a charge of +1, it has 1 Zn at 2.09 Å and 2 Cd at 2.40 Å, where Se had 2 Zn at 2.45 Å and 2 Cd at 2.64 Å (of which 1 Zn is now 3.68 Å away), and lies 0.6 Å off the site. At a charge of −1, it has 2 Zn at 2.01 Å, where Se had 2 Zn at 2.45 Å and 2 Cd at 2.64 Å (of which 2 Cd are now 2.97 Å away), and lies 1.2 Å off the site, and 2 Cd atoms have moved 0.7 Å towards the defect's site."]}, "run_times": {"this_property": ["Our DFT code, r²SCAN single point, 2 runs (8 atoms): 6 s (75 k-points) and 8 s (200 k-points) on 4 vCPUs (AMD EPYC).", "Our DFT code, r²SCAN single point with band energies, 3 runs (8 atoms): from 6 s (75 k-points, bands at 3 k-points) to 10 s (5×5×5 k-mesh, bands at 4 k-points) on 4 vCPUs (AMD EPYC), summing to 26 s.", "Our DFT code, HSE06 single point (8 atoms, 75 k-points): 26 s on 16 vCPUs (AMD EPYC).", "Our DFT code, r²SCAN DFPT Γ-point phonons, permittivity and Born charges with their ground state (8 atoms, 147 k-points, further k-points of its own for the field's response): 54 s on 16 vCPUs (AMD EPYC).", "pydefect, finite-size charge corrections, 13 runs: 2 to 3 s each on 4 vCPUs (AMD EPYC), summing to 29 s.", "Its runs, timed or not, include those on the perfect crystal, and the semilocal search for the defect's structures."]}}